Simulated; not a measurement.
{"formula": "MgRuPtAl", "space_group": "F-43m", "property": "Bader charges", "method": {"name": "r²SCAN, with Bader's analysis of the density", "program": "our DFT code", "known_error": "In our tests on over 100 crystals, our DFT code's and VASP's mean charges of an element differed by 0.01 e in the median, and by about 0.3 e at most, in perchlorates, where our DFT code's match a calculation with all the electrons."}, "notes": ["A Bader charge is not an oxidation state: in a salt it's usually smaller, and in an alloy it also counts how the atoms share the space.", "Our own script averages the atoms' charges, and gives any maximum of the density on a bond between two like atoms of a non-metal or metalloid to those atoms.", "Electrons between the atoms, as in an electride, count as an atom's unless the density has a maximum there.", "The values leave out spin–orbit coupling."], "structure": {"cell": {"a": 6.088}, "sites": [["Mg", "4a", 0, 0, 0], ["Ru", "4c", 0.25, 0.25, 0.25], ["Pt", "4d", 0.75, 0.75, 0.75], ["Al", "4b", 0.5, 0.5, 0.5]], "relaxed_in": "r²SCAN", "starting_structure": "a calculated one from the Alexandria database"}, "values": {"mean_charges_e": {"Mg": 1.62, "Ru": -1.4, "Pt": -2.24, "Al": 2.02}, "mean_basin_volumes_Å3": {"Mg": 4.7, "Ru": 21.3, "Pt": 25.0, "Al": 5.5}}, "ground_state": {"method": "r²SCAN", "program": "our DFT code", "energy_above_hull_meV_per_atom": 75, "magnetic_order": "none"}, "run_times": {"this_property": ["Our DFT code, r²SCAN single point with Bader charges (4 atoms, 16×16×16 k-mesh): 12 s on 4 vCPUs (AMD EPYC)."]}}